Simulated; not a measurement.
{"formula": "KGaH4", "space_group": "Pnma", "property": "point defect", "of": {"defect": "Si on Ga's site"}, "method": {"name": "r²SCAN supercell at one k-point, searched from several starting structures in PBEsol, corrected for its size, and set against HSE06's band edges", "program": "VASP 6.6.1, with our DFT code for the band edges and the permittivity, and pydefect 0.10.1 for the correction"}, "notes": ["Charges from +1 to −1 were calculated, in a supercell of 96 atoms whose images lie 11.5 Å apart. There, at one mean-value k-point, away from Γ, VASP relaxed ten defect structures with PBEsol, and then, with r²SCAN, the best at each charge that the defect held. A relaxation stops, often at its first step in the second functional, once it is predicted to gain under 4 meV more in the first or 8 meV in the second, and that gain is counted. One that runs out of steps may have up to 50 meV left. The size correction (after Kumagai and Oba) uses a static permittivity of 6.0 to 8.2 by axis.", "The remaining notes are on the crystal's structure and ground state.", "The gap in r²SCAN is typically 20 to 30% too narrow, by our tests."], "caution": "Some of these results are doubtful; see the notes after them.", "structure": {"cell": {"a": 8.944, "b": 5.511, "c": 7.213}, "sites": [["K", "4c", 0.1793, 0.25, 0.1651], ["Ga", "4c", 0.0668, 0.25, 0.6905], ["H", "4c", 0.1998, 0.25, 0.546], ["H", "4c", 0.4078, 0.25, 0.904], ["H", "8d", 0.0835, 0.0175, 0.8198]], "relaxed_in": "r²SCAN", "starting_structure": "a measured one, of the deuterated compound, from the Crystallography Open Database"}, "values": {"host_band_gap_eV": 6.24, "stable_charges": [1, -1], "transition_levels": [{"charges": "+1/-1", "above_valence_band_eV": 4.54, "below_conduction_band_eV": 1.7}], "formation_energy_with_fermi_level_at_valence_band_top_eV": {"+1": -3.26, "0": 1.39, "-1": 5.83}, "formation_energy_with_fermi_level_in_mid_gap_eV": -0.14, "growth_for_these_energies": {"chemical_potentials_from_elements_at_0_K_eV": {"Si": 0.0, "Ga": -0.24}, "in_equilibrium_with": ["elemental Si", "solid KGaH₂ (structure by analogy)", "solid K₂SiH₆ from Alexandria"]}, "capture_of_a_carrier": {"charge_before": -1, "captures": "hole", "zero_phonon_line_eV": 4.43, "relaxation_energy_eV": 2.32, "mean_phonon_energy_meV": null, "huang_rhys_factor": null, "classical_barrier_to_nonradiative_capture_eV": null, "emission_peak_if_radiative_eV": 2.11, "emission_width_at_300_K_eV": 0.86}}, "ground_state": {"method": "r²SCAN", "program": "our DFT code", "energy_above_hull_meV_per_atom": 0, "magnetic_order": "none"}, "notes_on_the_results": {"notes": ["Aligned by the mean electrostatic potential, HSE06's valence-band top lies 0.43 eV below r²SCAN's, and its conduction-band bottom 0.26 eV above r²SCAN's, whose gap is 5.54 eV with the supercell's settings. Unless it is said below, a deep level stays put while those edges move, so its depth changes by that edge's shift.", "The level (+1/−1) takes more than one electron at once (negative U), and there the charge 0 lies 0.11 eV higher.", "At a charge of +1, it has 4 H at 1.48 Å, where Ga had 4 H at 1.59 Å. At a charge of −1, it has 3 H at 1.53 Å, where Ga had 4 H at 1.59 Å (of which 1 H is now 4.05 Å away), and lies 0.5 Å off the site, and 3 H atoms have moved 1.7 to 2.1 Å off their sites.", "By these energies the crystal can't form from H₂ at 1000 K and 1 bar (−0.71 eV for H), so the growth that needs the least of that gas is taken, whether or not it is the best.", "At a charge of −1 the defect can capture a hole from the valence-band top, which frees 4.43 eV. The atoms then rearrange, by 9.2 amu^½ Å in mass-weighted distance, and give 2.32 eV to phonons, so the emission peaks at 2.11 eV. Of that relaxation, 0.35 eV is the correction for the cell's size, mostly for the ions' polarisation beyond it. The motion and its forces are only those within the cell. An atom moves by 1.5 Å or more, so that distance is too long if a like site lies nearer. By the forces that set off that motion, the phonons' mean energy is 31 meV, and so the Huang–Rhys factor is 74. That makes the band 0.64 eV wide at half its height in the cold, and 0.86 eV at 300 K. The two states' parabolas cross 0.48 eV up, which is the classical barrier to capture without light. Any error in HSE06's gap passes into these energies. This capture is at the level (0/−1), 4.43 eV above the valence-band top and 1.81 eV below the conduction-band bottom. That isn't among the levels above, since the state at a charge of 0 misses being stable by 0.11 eV where it comes nearest. In that state, with one unpaired electron and 76% of the atoms' spin on one Si and two H, it has 4 H at 1.52 to 1.61 Å, where Ga had 4 H at 1.59 Å, and lies 0.3 Å off the site, and one H atom has moved 0.9 Å off its site. One pair of parabolas doesn't describe so long a move, so the phonons' energy, the Huang–Rhys factor and the barrier can't be trusted. The hole is taken from its band's edge, though by this method it first traps itself in this crystal, by 1.75 eV, which would lower the zero-phonon line by as much. In our tests in GaN, this method's emission peaks were 0.15 to 0.9 eV too low.", "With the Fermi level less than 3.26 eV above the valence-band top, or less than 0.41 eV below the conduction-band bottom, its energy is below zero, so it would form until it had pushed the Fermi level back.", "Only the nearest neighbours are listed, so longer bonds may be left out. HSE06 often makes so wide a gap too narrow, by a few tenths of an eV or, in the widest, by over 2 eV, so levels may lie further from one edge or both than is given, and one just inside the true gap may be missed. The edges' error also passes into the formation energies of charged states, and of those with a shallow or localised carrier.", "The remaining notes are on the crystal's structure and ground state.", "An estimate puts this formula's other structure higher. It rests on a stored DFT result in ABINIT's r²SCAN, shifted by a fit to the scale of our DFT code's r²SCAN. Only the shift depends on a structure that a learned potential relaxed."], "on_the_method": {"known_error": "Twenty donors' levels were 0.15 eV from measured ones on average, but the seven deeper than 0.1 eV were 0.4 off and the worst 1.4; formation energies were 0.5 eV off for Schottky and Frenkel pairs, nearly all in halides, and a like calculation of neutral oxygen vacancies was 0.8 eV off."}}, "run_times": {"this_property": ["Our DFT code, r²SCAN single point (24 atoms, 36 k-points): 10 s on 4 vCPUs (AMD EPYC).", "Our DFT code, HSE06 single point with band energies (24 atoms, 16 k-points, bands at 5 k-points): 77 s on 16 vCPUs (AMD EPYC).", "Our DFT code, r²SCAN single point with band energies (24 atoms, 64 k-points, bands at 4 k-points): 13 s on 4 vCPUs (AMD EPYC).", "Our DFT code, r²SCAN DFPT Γ-point phonons, permittivity and Born charges with their ground state (24 atoms, 36 k-points, further k-points of its own for the field's response): 31 s on 16 vCPUs (AMD EPYC).", "pydefect, finite-size charge corrections, 10 runs: 2 to 3 s each on 4 vCPUs, summing to 22 s.", "Its runs, timed or not, include those on the perfect crystal, and any on an element, but not those behind its hull of competing phases."]}}